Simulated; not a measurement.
{"formula": "Th2Fe2Sn2C", "space_group": "C2/m", "property": "magnetic ground state among collinear orders", "method": {"name": "r²SCAN", "program": "dft", "known_error": "On metals of V to Ni other than oxides and halides in our tests, it told rightly whether a magnet has a net moment or is an antiferromagnet in 82 of 96, made strong magnets' net moments 14% too large on average, and gave moments to 13 of 22 that have no magnetic order. Its competing phases and elements may have used any of our builds. Put on one zero, their energies agreed within 0.13 meV per atom in nine of ten, but about one magnetic run in fifty ended in another state."}, "notes": ["The moments are spins alone, and a site's is that within a sphere whose radius is about 0.4 of its atom's shortest bond.", "The values with spin–orbit coupling rest on a further run, with no atom moved and the spins started along c. All the others leave it out.", "r²SCAN puts the magnetic metals Cr, Fe and Co too low in energy beside many of their compounds, so one that has been made can seem unstable, most of all where that element is among its competing phases.", "Plain r²SCAN's moments in the antiferromagnetic metals that we tested were about right where the measured ones are large, but 1 to 2 μB too high where those are about 2 μB or less. Plain r²SCAN also gives moments, small or large, to many metals that have no magnetic order."], "caution": "Some of these results are doubtful; see the notes after them.", "structure": {"cell": {"a": 11.757, "b": 4.169, "c": 7.543, "beta": 128.09}, "sites": [["Th", "4i", 0.4561, 0, 0.7302], ["Fe", "4i", 0.1774, 0, 0.0638], ["Sn", "4i", 0.1682, 0, 0.7006], ["C", "2a", 0, 0, 0]], "relaxed_in": "r²SCAN", "starting_structure": "a calculated one from the Alexandria database"}, "values": {"magnetic_order": "antiferromagnetic", "kind_of_order_is_decided_in_this_method": true, "net_moment_μB_per_formula_unit": 0.0, "site_moments_μB": {"Fe": [2.12, -2.12]}, "with_spin_orbit": {"sizes_of_spin_moments_μB": {"Fe": 2.12}}, "without_it_on_the_same_k_points": {"sizes_of_spin_moments_μB": {"Fe": 2.12}}, "list_of_orders": [{"order": "the ground state's order (spins opposed in half of the Fe–Fe pairs at 3.20 Å, all at 3.66 Å and all at 6.78 Å)", "energy_meV_per_magnetic_atom": -300}, {"order": "spins opposed in all of the Fe–Fe pairs at 3.20 Å, all at 3.66 Å and none at 6.78 Å", "energy_meV_per_magnetic_atom": -288}, {"order": "spins opposed in half of the Fe–Fe pairs at 3.20 Å, all at 3.66 Å and none at 6.78 Å", "energy_meV_per_magnetic_atom": -288}, {"order": "spins opposed in all of the Fe–Fe pairs at 3.20 Å, all at 3.66 Å and all at 6.78 Å", "energy_meV_per_magnetic_atom": -287}, {"order": "parallel spins", "energy_meV_per_magnetic_atom": 0}]}, "ground_state": {"method": "r²SCAN", "program": "dft", "energy_above_hull_meV_per_atom": 49}, "notes_on_the_results": {"notes": ["By their coarse meshes of k-points, the list's energies can be several meV off.", "Spins are opposed in half of the Fe–Fe pairs at 3.20 Å and in all at 3.66 Å.", "This is the lowest state found from 29 collinear starts. The list's distances and energies, per Fe, are from rougher runs with fewer k-points, on one structure close to the final one. With the two compared states relaxed and with the full k-points, this state lies 145 meV per Fe below parallel spins. The list leaves out further states, from −243 up.", "In its magnetic order, a distortion shifts atoms by up to 0.02 Å, which is averaged out in the structure that is given."]}}